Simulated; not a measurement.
{"formula": "CaAgSn2", "space_group": "Cmcm", "property": "electric field gradients and quadrupole couplings", "method": {"name": "r²SCAN", "program": "dft", "known_error": "In our tests on 74 crystals, 83 quadrupole couplings of various elements lay typically 10% from the measured ones, and within 25% four times in five, though small ones can be far off."}, "notes": ["The gradients are for atoms at rest. Vzz is the tensor's principal value of largest size. A coupling is the size of eQVzz/h, for the isotope's tabulated quadrupole moment Q (Stone, IAEA, INDC(NDS)-0833, 2021).", "Spin–orbit coupling is left out, which can move the gradients at and beside Sn. In our tests it moved some heavy elements' by next to nothing, and Bi's in Bi₂Se₃ by over half.", "The remaining notes are on the crystal's structure and ground state.", "r²SCAN puts grey tin, the reference for Sn, about 0.1 eV per atom too far below white tin, the metal (against the real difference in Mehl et al., arXiv:2010.07168). So a metal's formation energy can be about 0.1 eV too high for each Sn atom, as our fit to measured intermetallics also finds, with a wide scatter. That changes its energy above the hull only where elemental Sn is a competing phase."], "caution": "Some of these results are doubtful; see the notes after them.", "structure": {"cell": {"a": 4.649, "b": 11.763, "c": 7.335}, "sites": [["Ca", "4c", 0, 0.0784, 0.25], ["Ag", "4c", 0, 0.8022, 0.25], ["Sn", "8f", 0, 0.3741, 0.0445]], "relaxed_in": "r²SCAN", "starting_structure": "a calculated one from the Alexandria database"}, "values": {"sites": {"Ca": {"Vzz_1e21_V_per_m2": 0.8, "asymmetry": 0.24, "Vzz_axis": "along b (towards a neighbouring Ag)", "isotope": "43Ca", "quadrupole_coupling_size_MHz": 0.786, "highest_NQR_line_MHz": 0.167}, "Ag": {"Vzz_1e21_V_per_m2": 1.13, "asymmetry": 0.17}, "Sn": {"Vzz_1e21_V_per_m2": -10.9, "asymmetry": 0.95}}}, "ground_state": {"method": "r²SCAN", "program": "dft", "energy_above_hull_meV_per_atom": 64, "magnetic_order": "none"}, "notes_on_the_results": {"notes": ["At Ag and Sn, a coarser mesh of k-points may change the gradient by up to a quarter, or by 0.04 × 10²¹ V/m² where it is small.", "Where the asymmetry is near 1, Vzz's sign and axis say little."]}, "run_times": {"this_property": ["r²SCAN single point with electric field gradients, 2 runs (8 atoms): 12 s (960 k-points) and 25 s (2,160 k-points) on 16 vCPUs (AMD EPYC)."]}}